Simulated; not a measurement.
{"formula": "Na3WO4Cl", "space_group": "P4/nmm", "property": "relaxed structure and ground state", "method": {"name": "PBEsol", "program": "dft", "in_general": "The crystal is relaxed with density functional theory in a plane-wave PAW code, using PBEsol, a GGA functional, with spin. DFT starts from a learned potential's guess (PET-MAD or PET-OMat) where that lies near the starting structure, and from the starting structure too where the guess goes far. A few collinear magnetic orders are tried wherever a moment survives, and the relaxation keeps the starting symmetry unless such an order lowers it. All this is at 0 K, for perfectly ordered crystals, without zero-point energy, spin–orbit coupling, a Hubbard U or long-range dispersion forces."}, "structure": {"origin_choice": 2, "cell": {"a": 7.493, "c": 5.321}, "sites": [["Na", "2c", 0.25, 0.25, 0.3583], ["Na", "4d", 0, 0, 0], ["W", "2b", 0.75, 0.25, 0.5], ["O", "8i", 0.25, 0.5592, 0.2989], ["Cl", "2c", 0.25, 0.25, 0.8433]], "relaxed_in": "PBEsol", "starting_structure": "a measured one from the Crystallography Open Database", "before_relaxation": {"space_group": "P4/nmm", "origin_choice": 2, "cell": {"a": 7.518, "c": 5.36}, "sites": [["Na", "2c", 0.25, 0.25, 0.3603], ["Na", "4d", 0, 0, 0], ["W", "2b", 0.75, 0.25, 0.5], ["O", "8i", 0.25, 0.5611, 0.3019], ["Cl", "2c", 0.25, 0.25, 0.8435]]}}, "values": {"volume_Å3_per_atom": 16.6, "density_g_per_cm3": 3.92, "formation_energy_eV_per_atom": -2.102, "band_gap_eV": 4.62, "least_direct_gap_eV": 4.64, "magnetic_order": "none"}, "measured": ["Measured at an unlisted temperature: a = 7.518 Å and c = 5.360 Å (Han et al., Journal of Solid State Chemistry, 2016; COD 1561544). The relaxed volume is 1.4% smaller. In the measured cell, the relaxed fractional coordinates put every atom within 0.03 Å of its measured place."], "notes_on_the_results": {"notes": ["Relaxed Na₃WO₄Cl: space group P4/nmm, 18 atoms in the primitive cell, 16.60 Å³ per atom, 3.92 g/cm³", "Neighbours: Na1 has 4 O at 2.34 Å and 2 Cl at 2.58 and 2.74 Å [NaO₄Cl₂ octahedron, angles 82 to 98°]. Na2 has 4 O at 2.50 Å and 2 Cl at 2.78 Å [NaO₄Cl₂ octahedron, angles 79 to 101°]. W has 4 O at 1.79 Å [WO₄ tetrahedron]. O has 1 W at 1.79 Å and 3 Na (1 at 2.34 and 2 at 2.50 Å). Cl has 6 Na (1 at 2.58, 1 at 2.74 and 4 at 2.78 Å). The shortest Na–Na distance is 3.26 Å and Na–W 3.75 Å.", "Formation energy: −2.102 eV per atom, from bcc Na (space group Im-3m), bcc W (space group Im-3m), O₂ molecules and Cl₂ molecules.", "Magnetism: no moments survive from a start with parallel spins.", "Band gap (PBEsol): 4.62 eV, indirect, from Z to Γ. The least direct gap is 4.64 eV, at Γ."]}, "run_times": {"this_calculation": ["PBEsol single point, 2 runs (18 atoms): 13 s (45 k-points, spin-polarised) and 15 s (175 k-points) on 4 vCPUs (Intel Xeon).", "PBEsol relaxation (18 atoms, 45 k-points, 5 steps): 15 s on 4 vCPUs (Intel Xeon).", "PBEsol single point with band energies, 2 runs (18 atoms, 45 k-points): 11 s (bands at 39 k-points) and 13 s (bands at 23 k-points) on 4 vCPUs.", "Together these used 4.5 vCPU-minutes."]}}